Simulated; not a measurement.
{"formula": "Co2V2O5(SeO3)2", "space_group": "P2_1/m", "property": "magnetic ordering temperature, exchange couplings and magnons", "method": {"name": "r²SCAN+U (U = 2.3 eV on Co and 1 eV on V) fit to collinear orders' energies, with a classical Monte Carlo", "program": "The DFT code and UppASD 6.0.2", "known_error": "On oxides and fluorides with a U it was mostly too low, and came within a quarter of the measured ordering temperature for 7 of 9 in our first test but only 1 of 11 in a second, where it gave 0.1 to 2 times the measured one, and it was far too high for a ferromagnetic iodide."}, "notes": ["The couplings are from the energies of collinear orders, with the relaxed crystal held. 21 runs were made, in cells of up to 68 atoms. The k-meshes have 12 to 24 points.", "The Curie–Weiss temperature is much rougher than an ordering temperature, and can have the wrong sign where couplings compete.", "A coupling's neighbours are the number of such pairs that an atom of its first site has, on average.", "With the same couplings, quantum spins S would have mean-field and Curie–Weiss temperatures (S + 1)/S times as large as these classical ones.", "With a U the couplings and magnons may still be too strong. Classical spins order too low, which can hide that in the temperature.", "The remaining notes are on the crystal's structure and ground state.", "In our tests on oxides, the gap in r²SCAN with a U missed measured ones by 0.5 eV on average, and was about as often too wide as too narrow.", "r²SCAN+U can choose the wrong magnetic order, or give one to a crystal that really has none."], "caution": "Some of these results are doubtful; see the notes after them.", "structure": {"cell": {"a": 4.795, "b": 8.866, "c": 10.635, "beta": 101.12}, "sites": [["Co", "4f", 0.042, 0.07, 0.3663], ["V", "4f", 0.4642, 0.5617, 0.1495], ["Se", "2e", 0.6112, 0.25, 0.5499], ["Se", "2e", 0.8607, 0.25, 0.1016], ["O", "2e", 0.3121, 0.25, 0.4328], ["O", "2e", 0.682, 0.25, 0.8511], ["O", "2e", 0.8296, 0.25, 0.2553], ["O", "4f", 0.2121, 0.5973, 0.496], ["O", "4f", 0.2335, 0.041, 0.2082], ["O", "4f", 0.2495, 0.0764, 0.7395], ["O", "4f", 0.3741, 0.6002, 0.9525]], "relaxed_in": "r²SCAN+U (U = 2.3 eV on Co and 1 eV on V)", "starting_structure": "a measured one from the Crystallography Open Database"}, "values": {"neel_temperature_K": 8.7, "mean_field_temperature_K": 17, "curie_weiss_temperature_K": -10, "model_keeps_the_order": true, "magnon_bandwidth_meV": 3.8, "fastest_magnon_speed_km_per_s": 1.3, "mean_spins_with_what_they_induce_μB": {"Co": 3.0}, "chief_couplings": [{"pair": "Co–Co", "distance_Å": 3.19, "neighbours": 1, "spins": "parallel", "J_meV": 0.94}, {"pair": "Co–Co", "distance_Å": 3.19, "neighbours": 1, "spins": "parallel", "J_meV": 0.14}, {"pair": "Co–Co", "distance_Å": 4.8, "neighbours": 2, "spins": "opposed", "J_meV": -0.41}, {"pair": "Co–Co", "distance_Å": 4.91, "neighbours": 1, "spins": "opposed", "J_meV": -0.28}, {"pair": "Co–Co", "distance_Å": 5.32, "neighbours": 2, "spins": "parallel", "J_meV": 0.08}, {"pair": "Co–Co", "distance_Å": 5.67, "neighbours": 1, "spins": "parallel", "J_meV": -0.46}, {"pair": "Co–Co", "distance_Å": 5.76, "neighbours": 2, "spins": "opposed", "J_meV": -0.34}, {"pair": "Co–Co", "distance_Å": 6.5, "neighbours": 2, "spins": "opposed", "J_meV": -0.86}]}, "ground_state": {"method": "r²SCAN+U", "program": "dft", "energy_above_hull_meV_per_atom": 0, "magnetic_order": "antiferromagnetic"}, "notes_on_the_results": {"notes": ["They are fitted to E = −Σ J e·e over pairs of unit vectors, so a positive J favours parallel spins. There are 10 couplings, out to 7.8 Å, which take in those of longer bonds. Of the couplings, 2 are too small to tell from none, and taken as none. The fit has no separate term for one bond within that reach. The fit misses the energies by 0.02 meV per spin, where those energies span 3.5 meV per spin.", "All of one atom's couplings add up to: Co +4.27 meV. In such a sum each counts as positive where it favours this order. In the model, parallel spins lie 3.5 meV per spin above this order, with the structure held.", "In the model this order is stable against every small turn, so no spiral, canting or other order lies lower.", "In one direction its order has next to no stiffness, since its layers or chains are hardly coupled or since couplings cancel, and a lone layer or chain of such spins never quite orders. So the Monte Carlo's figure is only an estimate: the temperature at which the order spreads across the finite sample that was simulated, or across one of its layers. Whether and where the real crystal orders would depend on its anisotropy and on quantum fluctuations, which are left out.", "The magnons are from linear spin-wave theory without anisotropy. The long waves' speed in the slowest direction couldn't be settled."]}, "run_times": {"this_property": ["r²SCAN+U single point, 21 runs (spin-polarised): from 18 s (34 atoms, 24 k-points) to 88 s (68 atoms, 18 k-points) on 16 vCPUs, summing to 14 min.", "UppASD, classical Heisenberg Monte Carlo temperature scan with the model's ground state and spin waves (8 spins and 48 couplings per cell, supercells of some thousands of spins): 37 s on 16 vCPUs (AMD EPYC).", "Together these used 3.9 vCPU-hours."]}}